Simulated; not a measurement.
{"reaction": "AuMe(py) → AuMe + pyridine", "what": "Loss of py from methyl(pyridine)gold as a neutral molecule, in the gas", "ligands": {"Me": "methyl", "py": "pyridine"}, "about": "Each species is calculated as one uncharged molecule in vacuum, in its lowest form found, whatever its form in a real solid, liquid or vapour. Molecules are chosen to fill series, and some have never been made.", "series": ["Loss of L from AuMeL as a neutral molecule, in the gas"], "method": {"program": "The DFT code, in Gaussian basis sets, with all electrons and scalar relativity (X2C).", "structures": "Shapes, conformers and spins were searched with the learned potential OrbMol-v2. The lowest few of each spin were then relaxed in PBE0-D3(BJ), which also gave the harmonic vibrations. That used x2c-TZVPPall on C and H, and the energies' basis on other atoms.", "energies": "Single points on those structures, each with a search for lower electronic states, in x2c-TZVPPall (quadruple zeta from K on) with added diffuse functions, and with no counterpoise correction. Open shells are unrestricted, and so is a singlet where that lowers it. Each species has the spin that is lowest in ωB97M-V, which is the main method. ωB97M(2) is a double hybrid. Its second-order term can fail badly for a partly filled d shell, above all in the first row.", "CCSD(T)": "On restricted Hartree–Fock orbitals, in x2c-TZVPPall, plus MP2's change on going to x2c-QZVPPall with added diffuse functions. Hf to Hg instead have cc-pwCVTZ-PP and cc-pwCVQZ-PP, with core potentials. The valence is correlated, with any shells just under it, and the rest is frozen. It isn't extrapolated to a complete basis.", "thermal_terms": "An ideal gas at 1 bar, of rigid rotors with PBE0-D3(BJ)'s unscaled harmonic vibrations. The entropy of modes under about 100 cm⁻¹ is damped by Grimme's formula. Only one conformer counts, so entropies and free energies of floppy molecules are rough. All the methods share these terms, and the spin–orbit shift.", "charges_and_bond_orders": "Intrinsic charges and spin populations come from the DFT code's own form of intrinsic atomic orbitals, and bond orders are Wiberg–Mayer indices in similar orbitals.", "spin_orbit_coupling": "Its shift is that of self-consistent two-component PBE0, in a triple-zeta basis with spin–orbit core potentials on heavy atoms. A light degenerate radical has its first-order lowering instead, and a free F, Cl or Br atom has its hydride's shift plus that lowering (an atom's from the DFT code's built-in PBE atom)."}, "check_against_measurements": "On 25 measured binding enthalpies of neutral ligands (mostly CO on transition metals, and amines and ethers on group 13), ωB97M-V is off by a mean of 13 kJ/mol (12%), and misses the marks that were set beforehand. Its changes between like molecules are 52% off, and 23 of the 27 clear ones have the right sign. The other methods' mean errors are PBE0-D3(BJ) 14% (a miss), r²SCAN-D4 17% (a miss), ωB97M(2) 27% (a miss), CCSD(T) 9.9% on 18. CCSD(T)'s leaves out 2 cases with a free Cu atom or opposed spins, withheld by a rule made after this check showed that such values can be far off.", "check_of_the_search": "Of 139 random reactions that were searched again, with 2.5 times the effort and other random starts, 0 of 263 species and 2 of 32 saddles came out over 4 kJ/mol lower. The largest fall in a barrier was 41 kJ/mol (13%). The reaction enthalpies moved by a mean of 0.1 kJ/mol (0.04%). That leaves out 1 whose repeat hadn't ended.", "products_less_reactants": {"enthalpy_at_298_K_kJ_per_mol": {"ωB97M-V": 131.2, "PBE0-D3(BJ)": 131.8, "r²SCAN-D4": 136.4, "ωB97M(2)": 141.5, "CCSD(T)": 131.9}, "agreement": "The 5 values agree on its sign. They span 10 kJ/mol, or 8% of ωB97M-V's.", "its_parts_kJ_per_mol": {"ωB97M-V electronic energy": 134.5, "spin–orbit shift": 3.1, "PBE0-D3(BJ) zero-point energy": -5.5, "heating to 298 K": -0.9}, "PBE0-D3(BJ)_entropy_at_298_K_J_per_mol_K": 145, "ωB97M-V_Gibbs_energy_at_1_bar_kJ_per_mol": {"298 K": 88, "500 K": 57, "700 K": 26}, "D3(BJ)_dispersion's_part_of_PBE0's_value_kJ_per_mol": 9.6}, "the_broken_bond_in_PBE0-D3(BJ)": {"ligand": "py", "distances_Å": {"Au–N": 2.114}, "bond_order": 0.28, "relaxed_force_constant_N_per_m": 146, "ligand's_intrinsic_charge_e": 0.15, "ligand's_Bader_charge_e": 0.15, "electronic_energy_to_part_the_unrelaxed_fragments_kJ_per_mol": 139, "their_relaxation_afterwards_kJ_per_mol": {"the rest": -3, "the ligand": -1}}, "ceilings_on_the_rate": {"method": "A rough ceiling, as no path was searched: the equilibrium constant, times the rate at which the two products would rejoin if every collision of hard spheres 5 Å across did so, and at most kT/h. A barrier to rejoining, a change of spin or the need to line up makes the real rate lower, perhaps by powers of ten. It's the forward rate alone, in the high-pressure limit, so a small molecule at a reactor's pressure can be far slower, and a surface far faster. The rates aren't checked against measurements, and an error of 10 kJ/mol changes one 8-fold at 300 °C. The methods share their entropies, whose error can be tenfold too, and isn't in the spread.", "200 °C": {"log10_of_the_rate_per_s": {"ωB97M-V": 3.0, "PBE0-D3(BJ)": 2.9, "r²SCAN-D4": 2.4, "ωB97M(2)": 1.8, "CCSD(T)": 2.9}, "spread_across_methods_in_powers_of_ten": 1.1, "in_ωB97M-V": {"set_by": "the products' parting", "ΔH_kJ_per_mol": 129, "log10_of_the_prefactor_of_exp(−ΔH/RT)_per_s": 17.2}}, "300 °C": {"log10_of_the_rate_per_s": {"ωB97M-V": 5.5, "PBE0-D3(BJ)": 5.5, "r²SCAN-D4": 5.0, "ωB97M(2)": 4.6, "CCSD(T)": 5.5}, "spread_across_methods_in_powers_of_ten": 0.9, "in_ωB97M-V": {"set_by": "the products' parting", "ΔH_kJ_per_mol": 127, "log10_of_the_prefactor_of_exp(−ΔH/RT)_per_s": 17.1}}, "400 °C": {"log10_of_the_rate_per_s": {"ωB97M-V": 7.3, "PBE0-D3(BJ)": 7.2, "r²SCAN-D4": 6.9, "ωB97M(2)": 6.5, "CCSD(T)": 7.2}, "spread_across_methods_in_powers_of_ten": 0.8, "in_ωB97M-V": {"set_by": "the products' parting", "ΔH_kJ_per_mol": 126, "log10_of_the_prefactor_of_exp(−ΔH/RT)_per_s": 17.0}}}, "species": [{"species": "AuMe(py)", "name": "methyl(pyridine)gold", "formula": "C6H8AuN", "spin": "singlet", "starts_relaxed": {"by the learned potential": 40, "by DFT, until clearly higher": 1}, "in_PBE0-D3(BJ)": {"bonds_to_the_centre": [{"ligand": "Me", "count": 1, "distances_Å": {"Au–C": 2.013}, "bond_order": 0.79, "relaxed_force_constant_N_per_m": 274, "ligand's_intrinsic_charge_e": -0.39}, {"ligand": "py", "count": 1, "distances_Å": {"Au–N": 2.114}, "bond_order": 0.28, "relaxed_force_constant_N_per_m": 146, "ligand's_intrinsic_charge_e": 0.15}], "angles_degrees": {"C–Au–N": [180]}, "centre's_charge_e": {"intrinsic": 0.24, "Bader": 0.08}, "dipole_moment_D": 6.99, "highest_filled_level_eV": -6.17, "orbital_gap_eV": 4.31, "zero_point_energy_kJ_per_mol": 333.3, "entropy_at_298_K_J_per_mol_K": 395, "strongest_harmonic_infrared_bands_[cm⁻¹,km/mol]": [[716, 46], [767, 42], [1492, 32], [3026, 58], [3104, 34]], "atoms_Å": "Au 0.000 0.000 0.000; C 1.256 -1.540 0.320; H 2.061 -1.249 1.000; H 0.727 -2.388 0.765; H 1.707 -1.875 -0.618; C -2.311 1.880 0.517; C -3.197 2.924 0.329; C -3.056 3.729 -0.789; C -2.029 3.456 -1.677; C -1.185 2.393 -1.417; N -1.320 1.616 -0.339; H -2.381 1.225 1.375; H -3.983 3.095 1.052; H -3.734 4.554 -0.965; H -1.877 4.055 -2.565; H -0.368 2.142 -2.081"}}, {"species": "AuMe", "name": "methylgold", "formula": "CH3Au", "spin": "singlet", "spins_tried": ["singlet", "triplet"], "starts_relaxed": {"by the learned potential": 22, "by DFT, until clearly higher": 10}, "in_PBE0-D3(BJ)": {"bonds_to_the_centre": [{"ligand": "Me", "count": 1, "distances_Å": {"Au–C": 2.001}, "bond_order": 1.03, "relaxed_force_constant_N_per_m": 252, "ligand's_intrinsic_charge_e": -0.14}], "centre's_charge_e": {"intrinsic": 0.14, "Bader": -0.01}, "dipole_moment_D": 0.39, "highest_filled_level_eV": -7.04, "orbital_gap_eV": 4.98, "zero_point_energy_kJ_per_mol": 93.6, "entropy_at_298_K_J_per_mol_K": 258, "strongest_harmonic_infrared_bands_[cm⁻¹,km/mol]": [[801, 59], [1202, 40], [1441, 2], [3059, 10], [3169, 2]], "atoms_Å": "Au 0.000 0.000 0.000; C -0.574 1.166 -1.521; H -1.550 1.582 -1.271; H -0.629 0.545 -2.413; H 0.170 1.953 -1.635"}}, {"species": "pyridine", "name": "pyridine", "formula": "C5H5N", "smiles": "c1ccncc1", "spin": "singlet"}], "run_times": ["search over shapes, conformers and spins, with the learned potential OrbMol-v2, 3 runs (5 to 16 atoms): 12 to 44 s each on 4 vCPUs (AMD EPYC, Intel Xeon).", "PBE0-D3(BJ) relaxations and vibrations, in the DFT code (16 atoms): 221 s on 8 vCPUs (AMD EPYC).", "single points in four functionals, with PBE0's charges and bond orders, in the DFT code (16 atoms): 136 s on 8 vCPUs (AMD EPYC).", "PBE0-D3(BJ) relaxations and vibrations, in the DFT code, 2 runs (5 to 11 atoms): 23 to 449 s each on 4 vCPUs (AMD EPYC).", "single points in four functionals, with PBE0's charges and bond orders, in the DFT code, 2 runs (5 to 11 atoms): 44 to 108 s each on 4 vCPUs (AMD EPYC).", "PBE0 single points without and with spin–orbit coupling, in the DFT code (16 atoms): 11 s on 8 vCPUs (AMD EPYC).", "CCSD(T) in a triple-zeta basis, and MP2 in a quadruple-zeta one, in the DFT code, 2 runs (11 to 16 atoms): 17 to 540 s each on 16 vCPUs (AMD EPYC).", "PBE0 single points without and with spin–orbit coupling, in the DFT code, 2 runs (5 to 11 atoms): 5 to 10 s each on 4 vCPUs (AMD EPYC).", "CCSD(T) in a triple-zeta basis, and MP2 in a quadruple-zeta one, in the DFT code (5 atoms): 19 s on 8 vCPUs (AMD EPYC).", "PBE0-D3(BJ) single points of the two unrelaxed fragments, in the DFT code (5 atoms): 13 s on 4 vCPUs (AMD EPYC)."]}